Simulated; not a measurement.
{"formula": "MgMoO4", "space_group": "P2/c", "property": "Raman spectrum", "method": {"name": "harmonic modes at Γ, from force constants, Born charges and Raman tensors by perturbation theory in r²SCAN, with Placzek's formula for a powder's areas at 532 nm and 300 K, off resonance", "program": "The DFT code, with our own scripts for the modes, their symmetries and their areas", "known_error": "In our tests on 40 insulators, half of 110 measured Raman lines were met within 1.4%, and nine in ten within 7%; the line of largest area was the one that is measured strongest in 8 of 10 crystals (whose spectra we took from memory), and no efficiency was set against a measured one."}, "notes": ["Strongest means of largest area. Widths aren't calculated, and a narrow line may stand taller.", "Only a few kinds of bond are examined in naming a mode's motion, so it may also stretch others.", "Wavevectors q are in the reciprocal axes of the conventional cell.", "The remaining notes are on the crystal's structure and ground state.", "The gap in r²SCAN is typically 20 to 30% too narrow, by our tests."], "caution": "Some of these results are doubtful; see the notes after them.", "values": {"lines_allowed_by_symmetry": 18, "strongest_line_cm-1": 903, "strongest_line_percent_of_area": 27, "strongest_line_efficiency_1e-9_per_cm_per_sr": 690, "total_efficiency_1e-9_per_cm_per_sr": 2500, "lines": [{"frequency_cm-1": 110, "symmetry": "Bg", "area_percent_of_strongest": 65, "kinetic_energy_and_motion": "Mo 78%, O 16%"}, {"frequency_cm-1": 183, "symmetry": "Ag", "area_percent_of_strongest": 15, "kinetic_energy_and_motion": "Mo 58%, O 26%, Mg 16%"}, {"frequency_cm-1": 194, "symmetry": "Bg", "area_percent_of_strongest": 2, "kinetic_energy_and_motion": "O 86%"}, {"frequency_cm-1": 238, "symmetry": "Bg", "area_percent_of_strongest": 2, "kinetic_energy_and_motion": "Mo 38%, Mg 36%, O 26%"}, {"frequency_cm-1": 272, "symmetry": "Bg", "area_percent_of_strongest": 2, "kinetic_energy_and_motion": "Mg 77%, O 20%"}, {"frequency_cm-1": 277, "symmetry": "Ag", "area_percent_of_strongest": 9, "kinetic_energy_and_motion": "Mg 56%, O 23%, Mo 21%"}, {"frequency_cm-1": 288, "symmetry": "Ag", "area_percent_of_strongest": 2, "kinetic_energy_and_motion": "O 77%, Mg 20%"}, {"frequency_cm-1": 315, "symmetry": "Bg", "area_percent_of_strongest": 1, "kinetic_energy_and_motion": "O 94%"}, {"frequency_cm-1": 351, "symmetry": "Ag", "area_percent_of_strongest": 23, "kinetic_energy_and_motion": "O 97%"}, {"frequency_cm-1": 379, "symmetry": "Bg", "area_percent_of_strongest": 1, "kinetic_energy_and_motion": "Mg 52%, Mo 27%, O 21%"}, {"frequency_cm-1": 397, "symmetry": "Bg", "area_percent_of_strongest": 2, "kinetic_energy_and_motion": "O 70%, Mg 24%"}, {"frequency_cm-1": 413, "symmetry": "Ag", "area_percent_of_strongest": 23, "kinetic_energy_and_motion": "O 95%"}, {"frequency_cm-1": 505, "symmetry": "Bg", "area_percent_of_strongest": 17, "kinetic_energy_and_motion": "O 91%"}, {"frequency_cm-1": 533, "symmetry": "Ag", "area_percent_of_strongest": 51, "kinetic_energy_and_motion": "O 97%"}, {"frequency_cm-1": 666, "symmetry": "Bg", "area_percent_of_strongest": 3, "kinetic_energy_and_motion": "O 94%; stretches Mo–O"}, {"frequency_cm-1": 713, "symmetry": "Ag", "area_percent_of_strongest": 38, "kinetic_energy_and_motion": "O 94%; stretches Mo–O"}, {"frequency_cm-1": 806, "symmetry": "Bg", "area_percent_of_strongest": 9, "kinetic_energy_and_motion": "O 83%, Mo 17%; stretches Mo–O"}, {"frequency_cm-1": 903, "symmetry": "Ag", "area_percent_of_strongest": 100, "kinetic_energy_and_motion": "O 92%; stretches Mo–O"}], "optical_modes_by_where_symmetry_allows_them": {"Raman": "8Ag + 10Bg", "infrared": "7Au + 8Bu"}, "mean_electronic_permittivity": 4.49}, "structure": {"cell": {"a": 4.691, "b": 5.701, "c": 4.884, "beta": 89.98}, "sites": [["Mg", "2e", 0, 0.177, 0.25], ["Mo", "2f", 0.5, 0.6895, 0.25], ["O", "4g", 0.2438, 0.1217, 0.5975], ["O", "4g", 0.2836, 0.3931, 0.0591]], "relaxed_in": "r²SCAN", "starting_structure": "a calculated one from the Materials Cloud three-dimensional crystals database, as copied in the data set Massive Atomic Diversity"}, "ground_state": {"method": "r²SCAN", "program": "dft", "energy_above_hull_meV_per_atom": 6, "magnetic_order": "none"}, "notes_on_the_results": {"notes": ["The line at 110 cm⁻¹ is 65% as strong as the strongest, so the calculation's error could make them change places.", "In the vibration at 903 cm⁻¹, with the largest move of an atom taken as 0.1 Å, the first-order changes of length include +0.01 to +0.11 Å for Mo–O (1.78 to 1.88 Å long, and changing most at 1.78) and −0.06 to −0.03 Å for Mg–O (2.04 to 2.18 Å long, and changing most at 2.18).", "For the three strongest lines, the sites with at least 15% of the kinetic energy are: O1 (88%) in the Ag line at 903 cm⁻¹; Mo (78%) in the Bg line at 110 cm⁻¹; O2 (92%) in the Ag line at 533 cm⁻¹. An element's sites are numbered in the structure's order.", "With a least direct gap of only 2.96 eV in r²SCAN, the Raman strengths are rough, and in our test a gap of 1.2 eV gave ZnO the wrong strongest line. They grow fast as a gap narrows, so any error in the gap shows in them, and a laser of 2.33 eV that is near the real gap, or above it, gives other strengths, by resonance.", "Its harmonic spectrum, by frozen waves, has a mode of 18i cm⁻¹ at q = (0, 1/2, 0), so the crystal may distort at 0 K, and all of this is for the undistorted structure.", "The remaining notes are on the crystal's structure and ground state.", "The crystal lies 6 meV per atom above another structure of this formula, a measured one (COD 2300504) in space group C2/m."]}, "run_times": {"this_property": ["r²SCAN DFPT Γ-point phonons, permittivity and Born charges with their ground state (12 atoms, 108 k-points, further k-points of its own for the field's response): 21 s on 16 vCPUs (Intel Xeon).", "r²SCAN DFPT Raman tensors and χ⁽²⁾ with their ground state (12 atoms, 100 k-points, further k-points of its own for the field's response): 29 s on 16 vCPUs (AMD EPYC).", "Together these used 13 vCPU-minutes."]}}